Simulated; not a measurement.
{"formula": "PdIr5S8", "space_group": "F-43m", "property": "plasma frequency and Fermi velocity", "method": {"name": "r²SCAN", "program": "The DFT code and BoltzTraP2 26.3.1", "known_error": "In our tests on 28 metals, its plasma frequencies missed the measured ones by 13% in the median and were mostly too high, most of all in the magnets Fe and FeSn, at 1.7 and 2.6 times the measured."}, "notes": ["BoltzTraP2 interpolated the bands from 196 irreducible k-points. The sums over the Fermi surface are at 300 K, without spin–orbit coupling. The plasma frequency is Drude's, unscreened. All electrons are taken to have one mean free path λ, which isn't calculated. Correlations that make electrons heavier are left out."], "structure": {"cell": {"a": 9.881}, "sites": [["Pd", "4a", 0, 0, 0], ["Ir", "4c", 0.25, 0.25, 0.25], ["Ir", "16e", 0.6263, 0.6263, 0.6263], ["S", "16e", 0.3838, 0.3838, 0.3838], ["S", "16e", 0.8634, 0.8634, 0.8634]], "relaxed_in": "r²SCAN", "starting_structure": "a calculated one from the Alexandria database"}, "values": {"plasma_frequency_eV": 2.66, "rms_fermi_velocity_1e5_m_per_s": 3.26, "resistivity_times_mean_free_path_1e-16_ohm_m2": 24.3}, "ground_state": {"method": "r²SCAN", "program": "dft", "energy_above_hull_meV_per_atom": 92, "magnetic_order": "none"}, "notes_on_the_results": {"notes": ["On their own k-mesh, these sums have 0.44 states per eV and atom at the Fermi level."]}, "run_times": {"this_property": ["r²SCAN single point with band energies (14 atoms, 192 k-points, bands at 40 k-points): 51 s on 4 vCPUs (Intel Xeon).", "r²SCAN single point with band energies, 4 runs (14 atoms, 192 k-points): from 15 s (bands at 102 k-points) to 81 s (bands at 320 k-points) on 16 vCPUs, summing to 2.8 min.", "BoltzTraP2, band interpolation and Boltzmann transport, 3 runs (14 atoms, 6 bands): from 3 s (40 irreducible k-points) to 3 s (196 irreducible k-points) on 4 vCPUs (Intel Xeon), summing to 9 s.", "Together these used 49 vCPU-minutes."]}}